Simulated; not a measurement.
{"formula": "CsNaFeO3", "space_group": "Cmcm", "property": "relaxed structure and formation energy", "method": {"name": "r²SCAN+U (U = 2.5 eV on Fe)", "program": "dft", "known_error": "On oxides and halides with a U in our tests, it missed measured formation enthalpies by 0.03 eV per atom and volumes by 1% on average. Its competing phases and elements may have used any of our builds. Put on one zero, their energies agreed within 0.13 meV per atom in nine of ten, but about one magnetic run in fifty ended in another state."}, "notes": ["A learned potential took the relaxation's first steps, and DFT finished it. No distortion of lower symmetry was looked for, except any that an order of spins or orbitals brings, so the crystal may be unstable against one.", "The hull is built from a list of measured and predicted phases of these elements, in the same method. Most of those were relaxed by a learned potential and then loosely by DFT, which in a few left the potential's cell as it was.", "The energies of the metals with a U, and of O₂, F₂ and Cl₂, each have a shift that is fitted to measured formation enthalpies.", "A label such as O1 counts that element's sites, in the structure's order.", "The formation energy is relative to bcc Cs, bcc Na, Fe's fitted energy and O₂'s fitted energy.", "Our list of phases has no other structure of this formula, so none was compared.", "Its gap is called direct or indirect in the zone of the magnetic cell, which is twice as large as the crystal's primitive cell and folds its bands.", "In our tests on oxides, the gap in r²SCAN with a U missed measured ones by 0.5 eV on average, and was about as often too wide as too narrow.", "r²SCAN+U can choose the wrong magnetic order, or give one to a crystal that really has none."], "caution": "Some of these results are doubtful; see the notes after them.", "structure": {"cell": {"a": 5.913, "b": 11.185, "c": 5.54}, "sites": [["Cs", "4c", 0, 0.2339, 0.25], ["Na", "4c", 0, 0.9167, 0.25], ["Fe", "4c", 0, 0.542, 0.25], ["O", "4c", 0, 0.7042, 0.25], ["O", "8e", 0.2919, 0, 0]], "relaxed_in": "r²SCAN+U (U = 2.5 eV on Fe)", "before_relaxation": {"source": "a calculated one from the Alexandria database", "space_group": "Cmcm", "cell": {"a": 6.029, "b": 11.4, "c": 5.668}, "sites": [["Cs", "4c", 0, 0.2379, 0.25], ["Na", "4c", 0, 0.9218, 0.25], ["Fe", "4c", 0, 0.5464, 0.25], ["O", "4c", 0, 0.7064, 0.25], ["O", "8e", 0.2891, 0, 0]]}}, "values": {"formation_energy_eV_per_atom": -1.568, "energy_above_hull_meV_per_atom": 59, "band_gap_eV": 0.37, "gap_is_direct": true, "least_direct_gap_eV": 0.37, "density_g_per_cm3": 4.71, "volume_Å3_per_atom": 15.27, "magnetic_order": "antiferromagnetic", "kind_of_order_is_decided_in_this_method": true, "net_moment_μB_per_formula_unit": 0.0, "dimensions_of_bonding": 3, "is_polar": false, "nearest_neighbours_Å": {"Fe–O": 1.81, "Na–O": 2.38, "Cs–O": 2.86}, "neighbours": {"Cs": "12 O (4 at 2.86 to 2.98 and 8 at 3.43 to 3.51 Å) and 2 Na at 3.24 Å", "Na": "5 O (1 at 2.38 and 4 at 2.40 Å) [distorted NaO₅ square pyramid]", "Fe": "5 O (1 at 1.81 and 4 at 1.91 Å) [FeO₅ square pyramid]", "O1": "1 Fe at 1.81 Å, 1 Na at 2.38 Å and 4 Cs (2 at 2.86 and 2 at 2.98 Å)", "O2": "2 Fe at 1.91 Å (100° apart), 2 Na at 2.40 Å and 4 Cs (2 at 3.43 and 2 at 3.51 Å)"}, "shortest_distances_of_other_pairs_Å": {"Fe–Fe": 2.92, "Na–Fe": 3.27, "Na–Na": 3.34, "Cs–Fe": 3.45}, "lowest_mixture_of_other_formulas": [{"formula": "Na2FeO3", "space_group": "C2/c", "share_of_atoms": 0.5, "formation_energy_eV_per_atom": -1.655, "structure_is_from": "our own calculations"}, {"formula": "Cs3FeO4", "space_group": "P2_1/c", "share_of_atoms": 0.333, "formation_energy_eV_per_atom": -1.509, "structure_is_by_analogy": true}, {"formula": "CsFeO2", "space_group": "Pbca", "share_of_atoms": 0.167, "formation_energy_eV_per_atom": -1.78, "structure_is_from": "the Materials Project"}], "energy_above_that_mixture_meV_per_atom": 59}, "notes_on_the_results": {"notes": ["Through its 5 O, Na shares edges with 2 Na and 2 Fe, and corners with 5 Fe. Through its 5 O, Fe shares edges with 2 Na and 2 Fe, and corners with 5 Na. That count leaves out Cs.", "Against the structure on which the magnetic orders were first compared, the lowest one's relaxation strains the crystal by up to 1.1% and shifts atoms by up to 0.05 Å.", "Occupations of the d shells' natural orbitals, out of 1 for each spin, with U = 2.5 eV on Fe: Fe, majority 1.00, 0.99 × 3, 0.69 and minority 0.33, 0.32, 0.25 × 2, 0.11.", "The electrons with a U may settle in several states, and this is the lowest that a search found in this cell."]}, "run_times": {"relaxation_and_ground_state": ["The learned potential PET-OMat, first guess at the structure, which DFT may not use (12 atoms): 9 s on 4 vCPUs (AMD EPYC).", "r²SCAN+U single point, 11 runs: from 11 s (12 atoms, 144 k-points, light settings) to 78 s (12 atoms, 216 k-points, spin-polarised, light settings) on 4 vCPUs (Intel Xeon), summing to 5.6 min.", "r²SCAN+U single point, 11 runs (spin-polarised): from 8 s (12 atoms, 504 k-points) to 26 s (24 atoms, 108 k-points, light settings) on 16 vCPUs, summing to 3.0 min.", "r²SCAN+U search for the lowest filling of the orbitals, 2 runs (spin-polarised, light settings): 17 s (12 atoms, 3×3×3 k-mesh) and 19 s (24 atoms, 8 k-points) on 4 vCPUs (Intel Xeon).", "r²SCAN+U relaxation, 3 runs (spin-polarised): from 26 s (12 atoms, 240 k-points, 6 steps) to 35 s (24 atoms, 60 k-points, 5 steps) on 16 vCPUs (Intel Xeon), summing to 89 s.", "r²SCAN+U single point with band energies, 6 runs (24 atoms, 128 k-points, spin-polarised): from 17 s (bands at 40 k-points) to 69 s (bands at 9 k-points) on 16 vCPUs, summing to 4.8 min.", "Together these used 2.9 vCPU-hours."]}}